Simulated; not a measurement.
{"formula": "AcNbO4", "space_group": "I4_1/a", "property": "spin–orbit splittings at the band edges", "method": {"name": "r²SCAN with spin–orbit coupling", "program": "dft", "known_error": "In our tests on 11 semiconductors with no atom heavier than tellurium, r²SCAN's split-off energies were typically 5% under the measured ones (in Carrier and Wei, arXiv:cond-mat/0403409), while its gaps are usually too narrow, and its spin splittings have had only one test against measurement (Sakano et al., arXiv:1205.3005)."}, "notes": ["The bands, and so the gap, were made self-consistent with spin–orbit coupling, with no atom moved.", "The crystal has an inversion, which with time reversal keeps every level twofold, so no band's spins are split.", "Coordinates of k are in the reciprocal axes of the conventional cell.", "The remaining notes are on the crystal's structure and ground state.", "In a wide-gap oxide of Ti, V, Nb, Ta, Mo or W, the gap in r²SCAN is typically 0 to 15% below the measured edge of absorption, by our tests."], "values": {"r²SCAN_gap_without_the_coupling_eV": 4.96, "r²SCAN_gap_with_the_coupling_eV": 4.93, "valence_top_at": "near k = (0.09, 0.57, 0)", "conduction_bottom_at": "near k = (0.41, 0.54, 0.01)", "valence_spin_splitting_meV": 0, "valence_spin_splitting_coefficient_α_eV_Å": 0, "conduction_spin_splitting_meV": 0, "conduction_spin_splitting_coefficient_α_eV_Å": 0}, "structure": {"origin_choice": 2, "cell": {"a": 5.52, "c": 12.058}, "sites": [["Ac", "4a", 0, 0.25, 0.125], ["Nb", "4b", 0, 0.25, 0.625], ["O", "16f", 0.1499, 0.0082, 0.7082]], "relaxed_in": "r²SCAN", "starting_structure": "a calculated one, made by putting other elements into a structure from the Materials Project or the Crystallography Open Database and relaxing it with the learned potential PET-OMat"}, "ground_state": {"method": "r²SCAN", "program": "dft", "energy_above_hull_meV_per_atom": 0, "magnetic_order": "none"}, "notes_on_the_results": {"notes": ["Without the coupling, neither edge is a threefold level that lies clear of the other bands, so no split-off energy is given."]}, "run_times": {"this_property": ["r²SCAN+SOC single point with band energies (12 atoms, 4×4×4 k-mesh, with a search for the band edges over many further k-points): 4.1 min on 16 vCPUs (Intel Xeon)."]}}